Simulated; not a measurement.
{"formula": "HgBeTe2", "space_group": "Cm", "property": "Seebeck coefficient against doping and temperature", "of": {"carriers": "holes"}, "method": {"name": "Boltzmann equation at a constant relaxation time, on r²SCAN's bands with spin–orbit coupling and without rVV10", "program": "The DFT code and BoltzTraP2 26.3.1", "known_error": "In our tests on 18 doped crystals with gaps under 1 eV in r²SCAN, it missed 76 measured coefficients by 24 μV/K in the median, and nine in ten by under 100."}, "notes": ["BoltzTraP2 interpolated the bands from 482 k-points that symmetry leaves distinct, and misses further points near the edges by about 2 meV.", "Each mass is that of one parabolic band with as many holes and the same conductivity or Seebeck coefficient. Those are of the holes alone, and count the undoped crystal's own among them.", "The values without an axis are for grains of all orientations side by side. In so low a symmetry the axes are the conductivity's principal ones, which are found anew at each doping and temperature.", "While one sign of carrier conducts, the coefficient depends on how the relaxation time changes with energy, and not on its length. The second set of values has scattering in proportion to the density of states, which in doped crystals missed measurements by more, nearly always falling short, and sometimes had the wrong sign.", "Doping only moves the Fermi level in the static crystal's bands, which is crude at 10²¹ per cm³. Phonon drag and polarons are left out, and whether the crystal can be so doped or so heated isn't calculated.", "The remaining notes are on the crystal's structure and ground state.", "Without spin–orbit coupling, a narrow gap in r²SCAN+rVV10 of a compound of Sb, Te, Hg or Tl can be too wide as well as too narrow.", "With spin–orbit coupling a gap in r²SCAN+rVV10 is usually too narrow, so it needn't be nearer the real one than the gap without."], "caution": "Some of these results are doubtful; see the notes after them.", "structure": {"cell": {"a": 14.12, "b": 4.239, "c": 7.535, "beta": 98.85}, "sites": [["Hg", "2a", 0, 0, 0], ["Hg", "2a", 0.2409, 0, 0.722], ["Be", "2a", 0.4896, 0, 0.47], ["Be", "2a", 0.7483, 0, 0.2392], ["Te", "2a", 0.2015, 0, 0.0754], ["Te", "2a", 0.4415, 0, 0.7651], ["Te", "2a", 0.6643, 0, 0.5006], ["Te", "2a", 0.9237, 0, 0.3214]], "relaxed_in": "r²SCAN+rVV10", "starting_structure": "a calculated one from the Alexandria database"}, "values": {"net_doping_per_cm3": [1e+18, 1e+19, 1e+20, 1e+21], "seebeck_coefficient_microvolt_per_K": {"300 K": [352, 175, 68, 30], "600 K": [475, 285, 137, 56], "900 K": [533, 364, 195, 79]}, "seebeck_coefficient_with_scattering_by_density_of_states_microvolt_per_K": {"300 K": [274, 102, 17, 9], "600 K": [380, 191, 51, 16], "900 K": [442, 257, 92, 22]}, "seebeck_coefficient_by_axis_microvolt_per_K": {"best conducting": {"300 K": [353, 174, 63, 31], "600 K": [469, 278, 129, 57], "900 K": [537, 355, 187, 79]}, "second": {"300 K": [356, 182, 77, 22], "600 K": [486, 296, 144, 44], "900 K": [513, 369, 195, 67]}, "third": {"300 K": [334, 165, 81, 36], "600 K": [486, 300, 170, 69], "900 K": [554, 402, 238, 94]}}, "conductivity_over_relaxation_time_1e18_per_ohm_m_s": {"300 K": [0.099, 0.91, 6.4, 41], "600 K": [0.076, 0.73, 5.9, 39], "900 K": [0.064, 0.61, 5.4, 37]}, "conductivity_over_relaxation_time_by_axis_1e18_per_ohm_m_s": {"best conducting": {"300 K": [0.2, 1.9, 13, 72], "600 K": [0.15, 1.5, 11, 69], "900 K": [0.12, 1.2, 10, 66]}, "second": {"300 K": [0.065, 0.61, 4.9, 30], "600 K": [0.054, 0.52, 4.6, 29], "900 K": [0.048, 0.45, 4.1, 27]}, "third": {"300 K": [0.03, 0.25, 1.8, 21], "600 K": [0.022, 0.21, 1.9, 20], "900 K": [0.021, 0.2, 1.9, 20]}}, "undoped_seebeck_coefficient_microvolt_per_K": {"600 K": -56, "900 K": -89}, "undoped_seebeck_coefficient_with_scattering_by_density_of_states_microvolt_per_K": {"600 K": 328, "900 K": 238}, "undoped_seebeck_coefficient_by_axis_microvolt_per_K": {"best conducting": {"600 K": 341, "900 K": 188}, "second": {"600 K": -574, "900 K": -444}, "third": {"600 K": 135, "900 K": 136}}, "undoped_conductivity_over_relaxation_time_1e18_per_ohm_m_s": {"600 K": 0.00031, "900 K": 0.016}, "undoped_conductivity_over_relaxation_time_by_axis_1e18_per_ohm_m_s": {"best conducting": {"600 K": 0.00045, "900 K": 0.022}, "second": {"600 K": 0.00038, "900 K": 0.02}, "third": {"600 K": 9.5e-05, "900 K": 0.0048}}, "undoped_carriers_of_each_sign_per_cm3": {"600 K": 2000000000000000.0, "900 K": 1.2e+17}, "fermi_level_below_the_valence_band_top_eV": {"300 K": [-0.04, 0.03, 0.17, 0.45], "600 K": [-0.15, -0.02, 0.14, 0.44], "900 K": [-0.29, -0.11, 0.1, 0.43]}, "conductivity_mass_in_electron_masses": {"300 K": [0.28, 0.31, 0.44, 0.69], "600 K": [0.37, 0.38, 0.47, 0.72], "900 K": [0.45, 0.46, 0.52, 0.76]}, "seebeck_mass_in_electron_masses": {"300 K": [0.33, 0.36, 0.5, 1.0], "600 K": [0.43, 0.45, 0.58, 0.94], "900 K": [0.55, 0.56, 0.66, 0.91]}, "highest_power_factor_over_relaxation_time_1e10_W_per_m_K2_s": {"300 K": 4.8, "600 K": 15, "900 K": 27}, "doping_at_that_power_factor_per_cm3": {"300 K": 6e+20, "600 K": 5e+20, "900 K": 5e+20}, "seebeck_coefficient_at_that_power_factor_microvolt_per_K": {"300 K": 43, "600 K": 80, "900 K": 114}, "with_a_coefficient_of_at_least_100_microvolt_per_K": {"highest_power_factor_over_relaxation_time_1e10_W_per_m_K2_s": {"300 K": 3.1, "600 K": 14}, "doping_at_that_power_factor_per_cm3": {"300 K": 4e+19, "600 K": 3e+20}, "seebeck_coefficient_at_that_power_factor_microvolt_per_K": {"300 K": 105, "600 K": 100}}, "gap_of_these_bands_eV": 0.98}, "ground_state": {"method": "r²SCAN+rVV10", "program": "dft", "energy_above_hull_meV_per_atom": 35, "magnetic_order": "none"}, "notes_on_the_results": {"notes": ["The undoped crystal's own electrons and holes change the coefficient by 10 μV/K or more up to 10¹⁸ per cm³ at 900 K, and the second set's often at heavier doping and lower temperature too. Those values hang on the gap, and on giving electrons and holes the same relaxation time. r²SCAN usually makes a gap too narrow. HSE06 gives these bands a gap of 1.37 eV.", "The bands have a gap of 0.98 eV, against a gap of 1.17 eV without spin–orbit coupling.", "Within 0.3 eV of their top, the valence bands have maxima at Γ (one valley) and at Γ (one valley, 0.28 eV lower).", "The undoped values hang on the gap, and the coefficient above all on the assumption that electrons and holes have the same relaxation time. At 600 and 900 K the two sets disagree even in its sign, so the bands alone don't settle it. At 600 K they hold only for a perfect crystal, since a real one's defects can outnumber so few carriers. At 300 K the gap is too wide for the sums to give them.", "The highest power factor is sought among the dopings of 10¹⁷ to 10²¹ per cm³ that give the coefficient the carriers' own sign, and leave the Fermi level within 0.5 eV of the gap. At 300 and 600 K its coefficient is under 100 μV/K in size, so the carriers' own conduction of heat would leave a poor thermoelectric."]}, "run_times": {"this_property": ["r²SCAN single point, 2 runs (8 atoms): 12 s (48 k-points) and 28 s (200 k-points) on 4 vCPUs (Intel Xeon).", "r²SCAN single point with band energies, 2 runs (8 atoms, 48 k-points): 31 s (bands at 97 k-points) and 39 s (bands at 17 k-points) on 4 vCPUs (Intel Xeon).", "r²SCAN+SOC single point with band energies, 4 runs (8 atoms, 48 k-points): from 18 s (bands at 30 k-points) to 3.7 min (bands at 240 k-points) on 16 vCPUs (Intel Xeon), summing to 5.5 min.", "BoltzTraP2, band interpolation and Boltzmann transport (8 atoms, 14 bands, 482 irreducible k-points): 31 s on 4 vCPUs (Intel Xeon).", "BoltzTraP2, band interpolation and search for valleys (8 atoms, 14 bands, 482 irreducible k-points): 24 s on 4 vCPUs (Intel Xeon).", "Together these used 99 vCPU-minutes."]}}